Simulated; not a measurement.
{"step": "H in the O vacancy → the vacancy + H on a nearby anion, in a cell of charge +1", "site": "a vacancy of O", "place": "1.2 Å into the amorphous ZrO₂ from interface 1, amorphous ZrO₂ under amorphous SiO₂", "stack": "amorphous ZrO₂ on amorphous SiO₂", "series": ["the reactions of one O vacancy (at O222, a vacancy of O) in a stack of amorphous ZrO₂ on amorphous SiO₂, by the reagent", "the step H in the O vacancy → the vacancy + H on a nearby anion, in a cell of charge +1, at the O vacancy of amorphous ZrO₂ in a stack of amorphous ZrO₂ on amorphous SiO₂, by its depth at interface 1, amorphous ZrO₂ under amorphous SiO₂", "H in the O vacancy → the vacancy + H on a nearby anion, in a cell of charge +1, at the vacancy that O222 leaves in a stack of amorphous HfO₂ on amorphous SiO₂, and in stacks of the same bonding, by the share of Zr among Hf and Zr"], "model": "The clean cell has 225 atoms and is 11.0 × 11.0 Å in the plane. It repeats 12 Å of amorphous ZrO₂ and 12 Å of amorphous SiO₂, with no vacuum. The periodic stack has 12 Å of amorphous ZrO₂ and 12 Å of amorphous SiO₂, with two abrupt interfaces and no hydrogen. Both glasses were melted and quenched together, with walls to keep their cations from mixing, on the learned potential NEP89, and then annealed on the learned potential PET-MAD, while a restraint kept the layers from polarising along the normal. This one was chosen from 12 that r²SCAN relaxed, by their energies, gaps, built-in fields and odd coordinations. It was made with Hf, of which Zr then replaced all. r²SCAN aged it by keeping whichever of 483 local disturbances lowered it, and relaxed its atoms and its period at a fixed area. It is one model of many possible local structures.", "method": "Plane-wave PAW DFT in our DFT code, with waves that fade out about a cutoff of 510 eV and end at 561, the one k-point (¼, ¼, ¼) and 0.01 eV of Gaussian smearing. A model of springs sketched routes for this step, with its possible partners and the sides from which they meet. A learned potential followed those, and proposed 4 routes. The meta-GGA r²SCAN took a single point at each one's top, and relaxed the ends of each, with all atoms free in a fixed lattice. It ran a climbing-image nudged elastic band of five inner images on 3 of them, and the one with about the lowest top is given, with a preference for the named bonds and for low ends. The screened hybrid HSE06 then relaxed that route's ends and band again. The values in the double range-separated hybrid HISS are single points on HSE06's structures. A charge's periodic images are removed by this study's own solution of Komsa and Pasquarello's model for layered dielectrics. A band edge is the bulk's in the same functional, lined up by the potential in its layer. Every functional's start, top and end were solved with a search for lower electronic states. This is one step at one site of one model, and another mechanism can be lower. The energies have no vibrations, tunnelling or temperature.", "known_errors": "Against 10 measured activation energies of H₂'s reaction with dangling bonds and of the H's loss, with zero-point terms, HSE06 was 0.35 eV off on average (16% of their size). That missed our marks, but beat predicting no change between like cases. The others' mean misses were: HISS 0.36 eV (17%), r²SCAN 0.39 eV (18%). At the Si and Ge of a channel, its barriers counted from H₂ in the gas were on average 0.33 eV too low (21%), and its energies to free an H atom 0.48 eV too high (18%). Some of the measured barriers count from H₂ dissolved in the oxide, which could move that first error by 0.1 eV (6%) either way. Those are all in Si, SiGe, SiC or SiO₂, and no other material's, passivant's or step's energy was checked. In 162 cases drawn at random, a wider search from another seed found a top over 0.1 eV lower in r²SCAN for 11, by up to 1.05 eV (65% of its barrier). In 124 cases, VASP's r²SCAN barrier on the same structures differed by 0.01 eV on average (0.9%).", "notes": ["In HSE06 and r²SCAN the program warned that an end may lie above its minimum, which would make the barrier from it too low.", "In HSE06 the path passes a well of at least 0.23 eV, so it is more than one step, and only one of its tops was climbed.", "In r²SCAN an atom over 5 Å away moves by over 0.4 Å between the ends, so the energies may include a change in the stack itself.", "In r²SCAN the path passes a well of at least 0.26 eV, so it is more than one step, and only one of its tops was climbed.", "In r²SCAN the path dips at least 0.07 eV under its start on that side of the top, so the barrier from that dip is higher.", "In r²SCAN another route's end, with the products placed otherwise, lies 0.39 eV under this one's, so the barrier from there is that much higher."], "conventions": "The reaction energy is the end's less the start's. Each is this route's own local minimum, with the reactants or the products side by side, and their lowest form can lie well under it. Atoms keep their numbers in the clean stack, but for added ones and the site's own H, which follow those, and z runs across the layers. Each near atom is given in one periodic image, so a bond may cross the cell's edge. An IAO charge is an atom's charge in our DFT code's intrinsic atomic orbitals. This thin cell's gap is wider than the bulk's, so it can hold a carrier on atoms that it would leave in a thick layer.", "bonds_in_HSE06": {"broken": ["Zr20–H226", "Zr24–H226", "Zr36–O114", "Zr36–O162", "Zr40–H226"], "formed": ["Zr36–O88", "Zr36–O179", "O162–H226"]}, "barrier_eV": {"HSE06": 2.65, "HISS": 2.84, "r²SCAN": 2.57}, "reverse_barrier_eV": {"HSE06": 0.28, "HISS": 0.33, "r²SCAN": 0.12}, "reaction_energy_eV": {"HSE06": 2.37, "HISS": 2.51, "r²SCAN": 2.45}, "agreement_of_the_functionals": {"spread_of_the_barrier": "0.27 eV, or 10% of HSE06's barrier", "all_give_the_reaction_energy_one_sign": true}, "paths": {"HSE06": {"distance_along_it_angstrom": [0.0, 0.89, 1.85, 2.52, 3.4, 4.35, 5.58], "uncorrected_energy_eV": [0.0, 0.21, -0.01, 0.04, 0.64, 2.61, 2.3], "lengths_angstrom": {"Zr20–H226": [2.23, 2.17, 2.14, 2.33, 3.21, 3.9, 4.74], "Zr24–H226": [2.04, 2.03, 2.03, 2.03, 1.99, 2.1, 2.82], "Zr36–O88": [3.32, 3.1, 2.56, 2.46, 2.47, 2.47, 2.44], "Zr36–O114": [2.19, 2.29, 3.24, 3.4, 3.42, 3.4, 3.48], "Zr36–O162": [2.3, 2.64, 3.33, 3.32, 3.3, 3.31, 3.25], "Zr36–O179": [3.41, 2.78, 2.14, 2.15, 2.15, 2.14, 2.12], "Zr40–H226": [2.17, 2.21, 2.21, 2.1, 1.92, 2.3, 2.64], "O162–H226": [2.59, 2.54, 2.5, 2.55, 2.14, 1.16, 0.98]}}, "r²SCAN": {"distance_along_it_angstrom": [0.0, 1.08, 2.12, 3.16, 4.36, 5.48, 6.82], "uncorrected_energy_eV": [0.0, 0.19, -0.07, 0.33, 2.54, 2.38, 2.39], "lengths_angstrom": {"Zr20–H226": [2.24, 2.18, 2.17, 2.96, 3.9, 4.68, 4.79], "Zr24–H226": [2.04, 2.04, 2.03, 1.99, 2.13, 2.79, 2.87], "Zr36–O88": [3.26, 2.92, 2.45, 2.46, 2.46, 2.43, 2.41], "Zr36–O114": [2.21, 2.48, 3.37, 3.36, 3.35, 3.43, 3.41], "Zr36–O162": [2.31, 2.82, 3.33, 3.23, 3.27, 3.23, 3.24], "Zr36–O179": [3.36, 2.5, 2.15, 2.16, 2.14, 2.12, 2.12], "Zr40–H226": [2.16, 2.2, 2.18, 1.96, 2.33, 2.62, 2.62], "O162–H226": [2.59, 2.54, 2.52, 2.32, 1.14, 0.98, 0.99]}}}, "hydrogen's_vibrations_in_r²SCAN": {"moving_atoms_with_all_others_held": ["H226"], "harmonic_modes_per_cm": {"start": [673, 987, 1503], "top": ["743i", 771, 1565], "end": [665, 1193, 3129]}, "zero_point_energy_to_add_eV": {"barrier": {"H": -0.051, "D": -0.036}, "reverse_barrier": {"H": -0.164, "D": -0.116}, "reaction_energy": {"H": 0.113, "D": 0.08}}}, "rates": {"about": "Estimates as (kT/h) exp(−barrier/kT), with any zero-point term above, and with no entropy or tunnelling. They are for atoms that already lie as at that end, so the supply of a reactant isn't in them. A barrier under 0.15 eV has none, nor has a path with no top between its ends, or an end that is held or that lies over a dip. The isotope ratio is from the harmonic partition functions of the modes above. An error of 0.1 eV is a factor of 18 at 125 °C, and of 6 at 400 °C.", "forward at 125 °C": {"log10_per_second": {"HSE06": -20.0, "HISS": -22.4, "r²SCAN": -19.0}, "spread_in_decades": 3.4, "rate_over_that_with_D_for_every_moving_H": 1.7}, "forward at 400 °C": {"log10_per_second": {"HSE06": -6.3, "HISS": -7.7, "r²SCAN": -5.7}, "spread_in_decades": 2.0, "rate_over_that_with_D_for_every_moving_H": 1.5}, "reverse at 125 °C": {"log10_per_second": {"HISS": 10.8}, "rate_over_that_with_D_for_every_moving_H": 4.2}, "reverse at 400 °C": {"log10_per_second": {"HISS": 11.9}, "rate_over_that_with_D_for_every_moving_H": 2.4}}, "electrons_in_HSE06": {"gap of amorphous ZrO₂, eV": 5.06, "start": {"iao_charges": {"H226": -0.34, "Zr24": 1.62, "Zr40": 1.69, "Zr20": 1.57, "O162": -0.86}, "localised orbitals over the valence edge of amorphous ZrO₂": [{"eV": 5.07, "spin": "both", "filling": 0.0, "largest_shares": {"Zr20": 0.1, "Zr24": 0.08, "H226": 0.05, "Zr33": 0.05}}]}, "top": {"iao_charges": {"H226": 0.15, "Zr24": 1.45, "Zr40": 1.49, "Zr20": 1.49, "O162": -0.82}, "localised orbitals over the valence edge of amorphous ZrO₂": [{"eV": 2.55, "spin": "both", "filling": 1.0, "largest_shares": {"H226": 0.3, "Zr40": 0.14, "Zr24": 0.14, "O162": 0.11}}, {"eV": 4.79, "spin": "both", "filling": 0.0, "largest_shares": {"Zr20": 0.19, "Zr40": 0.14, "H226": 0.08, "Zr24": 0.07}}]}, "end": {"iao_charges": {"H226": 0.37, "Zr24": 1.42, "Zr40": 1.44, "Zr20": 1.35, "O162": -0.79}, "localised orbitals over the valence edge of amorphous ZrO₂": [{"eV": 2.79, "spin": "both", "filling": 1.0, "largest_shares": {"Zr24": 0.25, "Zr40": 0.21, "Zr20": 0.19, "O50": 0.06}}, {"eV": 4.88, "spin": "both", "filling": 0.0, "largest_shares": {"Zr40": 0.18, "Zr24": 0.14, "Zr20": 0.09, "Zr10": 0.07}}]}}, "ends_in_HSE06": {"start": [{"atom": "H226", "bonds_angstrom": {"Zr24": 2.042, "Zr40": 2.175, "Zr20": 2.225}, "bond_angles_degrees": [105.3, 114.4, 137.5]}, {"atom": "Zr24", "bonds_angstrom": {"O72": 1.947, "H226": 2.042, "O162": 2.066, "O191": 2.073, "O80": 2.085, "O195": 2.216}}, {"atom": "Zr40", "bonds_angstrom": {"O46": 1.973, "O50": 2.054, "O198": 2.076, "H226": 2.175, "O114": 2.198, "O207": 2.309}}, {"atom": "Zr20", "bonds_angstrom": {"O195": 2.098, "O91": 2.104, "O106": 2.113, "O109": 2.164, "O69": 2.17, "H226": 2.225, "O50": 2.24}}, {"atom": "O162", "bonds_angstrom": {"Si154": 1.662, "Zr24": 2.066, "Zr36": 2.303}, "bond_angles_degrees": [87.9, 129.1, 140.8]}], "end": [{"atom": "H226", "bonds_angstrom": {"O162": 0.978}}, {"atom": "Zr24", "bonds_angstrom": {"O72": 1.98, "O195": 2.079, "O80": 2.087, "O191": 2.17, "O162": 2.246}}, {"atom": "Zr40", "bonds_angstrom": {"O50": 1.955, "O46": 2.005, "O114": 2.116, "O198": 2.188, "O207": 2.813}}, {"atom": "Zr20", "bonds_angstrom": {"O91": 2.106, "O195": 2.112, "O106": 2.129, "O109": 2.148, "O50": 2.186, "O69": 2.285}}, {"atom": "O162", "bonds_angstrom": {"H226": 0.978, "Si154": 1.7, "Zr24": 2.246}, "bond_angles_degrees": [99.3, 116.7, 136.5]}]}, "near_atoms_in_HSE06_angstrom": {"start": {"H226": [1.06, 0.67, -1.06], "O162": [-0.46, -0.92, 0.31], "Zr24": [1.34, -1.31, -0.65], "Zr40": [-0.38, 2.23, -0.59], "Si154": [-1.0, -1.46, 1.78], "O114": [-1.44, 0.68, -1.74], "O207": [-1.92, 1.47, 0.97], "O197": [-0.12, -0.72, 2.88], "O80": [0.49, -1.6, -2.53], "O46": [0.58, 2.95, 0.97], "O72": [2.58, -1.32, 0.85], "O44": [-2.55, -1.06, 1.68], "O50": [1.01, 2.7, -2.02], "O191": [0.98, -3.35, -0.77], "Zr36": [-2.62, -0.27, -0.15], "O206": [-0.8, -3.03, 1.88], "O195": [3.01, -0.65, -1.94], "O210": [-3.0, -1.93, -1.07], "Zr20": [2.26, 1.06, -2.9], "Si136": [-2.68, 1.7, 2.43], "O109": [0.53, 0.76, -4.16], "Si126": [4.14, -1.74, 1.0], "O91": [4.02, 1.68, -1.92], "O88": [-4.26, 1.28, 2.27], "O77": [3.17, -3.45, -2.48], "O179": [5.02, -0.52, 0.37]}, "top, those over 0.1 Å from the start": {"H226": [0.0, 0.0, 0.0], "O162": [-0.33, -1.06, 0.33], "Zr24": [1.52, -1.27, -0.71], "O114": [-1.38, 0.84, -1.96], "O207": [-2.08, 1.25, 1.01], "O80": [0.59, -1.55, -2.56], "O72": [2.81, -1.19, 0.78], "O44": [-2.56, -1.24, 1.82], "O50": [1.08, 2.62, -1.98], "Zr36": [-3.55, -0.27, 0.42], "O195": [3.07, -0.55, -1.96], "O210": [-3.28, -1.71, -0.86], "Si126": [4.32, -1.7, 0.94], "O91": [3.98, 1.79, -1.95], "O88": [-4.27, 1.15, 2.3], "O179": [5.33, -0.53, 0.31]}, "end, those over 0.1 Å from the start": {"H226": [-0.84, -0.06, 0.48], "O162": [-0.44, -0.95, 0.44], "Zr24": [1.47, -1.16, -0.72], "Zr40": [-0.24, 2.19, -0.77], "Si154": [-1.09, -1.61, 1.87], "O114": [-1.38, 0.82, -1.91], "O207": [-2.07, 1.08, 1.05], "O197": [-0.25, -0.79, 2.95], "O72": [2.73, -1.18, 0.8], "O44": [-2.66, -1.37, 1.88], "O50": [1.09, 2.75, -2.09], "Zr36": [-3.64, -0.35, 0.47], "O206": [-0.72, -3.13, 1.84], "O210": [-3.3, -1.76, -0.81], "Si136": [-2.67, 1.6, 2.49], "Si126": [4.24, -1.7, 0.95], "O91": [3.97, 1.8, -1.96], "O88": [-4.28, 1.1, 2.31], "O179": [5.26, -0.53, 0.32]}}, "other_routes_in_r²SCAN": ["Its top lies 0.05 eV over the given one's.", "Its top lies 0.04 eV over the given one's."], "run_times": ["r²SCAN relaxation in our DFT code (225 atoms): 62 s on 16 vCPUs (AMD EPYC).", "r²SCAN single point with a search for lower states in our DFT code, 4 runs (225 atoms): 164 to 634 s each on 16 vCPUs (AMD EPYC, Intel Xeon).", "sketches of the reaction's routes from a model of springs: 5 s on 2 vCPUs (AMD EPYC).", "searches for saddles and their ends with a learned potential, and not DFT (225 atoms): 20 s on one shared H100.", "r²SCAN single point in our DFT code, 4 runs (225 atoms): 52 to 73 s each on 16 vCPUs (AMD EPYC, AMD EPYC 9755, Intel Xeon 6975P-C).", "r²SCAN relaxation of a reaction's end in our DFT code, 8 runs (225 atoms): 82 to 302 s each on 16 vCPUs (AMD EPYC, AMD EPYC 9755, Intel Xeon).", "r²SCAN elastic band in our DFT code, 3 runs (225 atoms): 1,280 to 1,487 s each on 16 vCPUs (AMD EPYC, Intel Xeon).", "HSE06 relaxation in our DFT code (225 atoms): 460 s on 16 vCPUs (AMD EPYC).", "HSE06 single point with a search for lower states in our DFT code (225 atoms): 636 s on 32 vCPUs (AMD EPYC).", "HSE06 relaxation of a reaction's end in our DFT code, 2 runs (225 atoms): 495 to 1,304 s each on 16 vCPUs (AMD EPYC, AMD EPYC 9755).", "HSE06 elastic band in our DFT code (225 atoms): 4,021 s on 32 vCPUs (AMD EPYC).", "HSE06 single point with a search for lower states in our DFT code, 3 runs (225 atoms): 45 to 50 s each on one H100.", "HISS single point with a search for lower states in our DFT code, 3 runs (225 atoms): 69 to 86 s each on one H100.", "HISS single point with a search for lower states in our DFT code (225 atoms): 663 s on 32 vCPUs (AMD EPYC).", "r²SCAN displacements of hydrogen in our DFT code, 3 runs (225 atoms): 151 to 390 s each on 16 vCPUs (AMD EPYC, Intel Xeon)."]}